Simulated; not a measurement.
{"formula": "C12H20Ge2O2", "space_group": "P2_1/c", "property": "Bader charges", "method": {"name": "r²SCAN+rVV10, with Bader's analysis of the density", "program": "our DFT code", "known_error": "In our tests on over 100 crystals, our DFT code's and VASP's mean charges of an element differed by 0.01 e in the median, and by about 0.3 e at most, in perchlorates, where our DFT code's match a calculation with all the electrons."}, "notes": ["Sites are numbered by element in the order of the structure's list, and are given only where an element's atoms differ by 0.05 e or more.", "A Bader charge is not an oxidation state: in a salt it's usually smaller, and in an alloy it also counts how the atoms share the space.", "Our own script averages the atoms' charges, and gives any maximum of the density on a bond between two like atoms of a non-metal or metalloid to those atoms."], "caution": "The crystal's structure or ground state is in some doubt; see the notes after the results.", "values": {"mean_charges_e": {"Ge": 1.59, "H": 0.04, "C": -0.14, "O": -1.15}, "charges_of_unlike_sites_e": {"H1": 0.02, "H2": 0.03, "H3": 0.03, "H4": 0.03, "H5": 0.12, "H6": 0.04, "H7": 0.03, "H8": 0.02, "H9": 0.04, "H10": 0.03, "C1": -0.35, "C2": -0.45, "C3": -0.08, "C4": -0.45, "C5": 0.97, "C6": -0.45}, "mean_basin_volumes_Å3": {"Ge": 12.2, "H": 7.1, "C": 12.1, "O": 17.5}}, "structure": {"cell": {"a": 6.681, "b": 10.928, "c": 11.616, "beta": 121.83}, "sites": [["Ge", "4e", 0.1787, 0.2185, 0.2466], ["H", "4e", -0.0187, 0.7271, 0.605], ["H", "4e", 0.032, 0.0955, 0.5914], ["H", "4e", 0.1066, 0.6347, 0.1912], ["H", "4e", 0.2136, 0.7247, 0.7773], ["H", "4e", 0.2776, 0.5647, 0.4276], ["H", "4e", 0.2877, 0.0586, 0.7504], ["H", "4e", 0.3151, 0.1409, 0.6278], ["H", "4e", 0.479, 0.0726, 0.4246], ["H", "4e", 0.38, 0.6823, 0.1214], ["H", "4e", 0.521, 0.2242, 0.4887], ["C", "4e", 0.0659, 0.0925, 0.105], ["C", "4e", 0.0554, 0.7267, 0.2022], ["C", "4e", 0.1489, 0.5408, 0.4542], ["C", "4e", 0.2056, 0.1277, 0.6708], ["C", "4e", 0.2253, 0.0545, 0.0591], ["C", "4e", 0.4826, 0.1689, 0.4012], ["O", "4e", 0.4183, 0.1043, 0.106]], "relaxed_in": "r²SCAN+rVV10", "starting_structure": "a measured one from the Crystallography Open Database"}, "ground_state": {"method": "r²SCAN+rVV10", "program": "our DFT code", "energy_above_hull_meV_per_atom": 193, "magnetic_order": "none"}, "notes_on_the_results": {"notes": ["The basins leave out 4% of the cell, where the density is under 0.001 electrons per bohr³.", "The remaining notes are on the crystal's structure and ground state.", "In our tests on crystals of molecules, so narrow a gap in r²SCAN+rVV10 was typically 25 to 40% narrower than HSE06's, which may itself be too narrow."]}, "run_times": {"this_property": ["Our DFT code, r²SCAN+rVV10 single point with Bader charges (72 atoms, 60 k-points): 61 s on 16 vCPUs (Intel Xeon)."]}}